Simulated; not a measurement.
{"formula": "Sr2NbN3", "space_group": "C2/c", "property": "point defect", "of": {"defect": "C on N's site", "site": ["N", "4e", 0, 0.5874, 0.25]}, "method": {"name": "HSE06 supercell at one k-point, with the atoms held where r²SCAN left them after a search in PBEsol, and corrected for its size", "program": "VASP 6.6.1, with our DFT code for the band gap and the permittivities, and pydefect 0.10.1 for the correction"}, "notes": ["VASP then ran HSE06 on six of the defect's structures and on the perfect cell, with the atoms held. Those are the states that were stable in r²SCAN or might become so, and the hybrid hasn't tested any other charge. The valence-band top is the perfect cell's highest level, moved by r²SCAN's step from its k-point to the true top, and the gap of 3.4 eV is HSE06's by our DFT code.", "Each charge's spin was chosen at a k-point that splits degenerate levels, and in PBEsol unless another came close there, so a higher one may be the true one. Only the nearest neighbours are listed, so longer bonds may be left out.", "The remaining notes are on the crystal's structure and ground state.", "The gap in r²SCAN is typically 20 to 30% too narrow, by our tests."], "caution": "Some of these results are doubtful; see the notes after them.", "structure": {"cell": {"a": 6.022, "b": 11.237, "c": 12.567, "beta": 92.53}, "sites": [["Sr", "8f", 0.2301, 0.1157, 0.4227], ["Sr", "8f", 0.2414, 0.2017, 0.8578], ["Nb", "8f", 0.2333, 0.4987, 0.3368], ["N", "4e", 0, 0.5874, 0.25], ["N", "4e", 0, 0.998, 0.25], ["N", "8f", 0.1669, 0.338, 0.3749], ["N", "8f", 0.2097, 0.0929, 0.0406]], "relaxed_in": "r²SCAN", "starting_structure": "a calculated one from the Materials Project"}, "values": {"host_band_gap_eV": 3.36, "stable_charges": null, "transition_levels": [{"charges": "+3/+2", "above_valence_band_eV": 0.9, "below_conduction_band_eV": 2.46}, {"charges": "+2/-1", "above_valence_band_eV": null, "below_conduction_band_eV": null}]}, "ground_state": {"method": "r²SCAN", "program": "our DFT code", "energy_above_hull_meV_per_atom": 0, "magnetic_order": "none"}, "notes_on_the_results": {"notes": ["Charges from +3 to −1 were calculated, in a supercell of 72 atoms whose images lie 10.6 Å apart. There, at one mean-value k-point, away from Γ, VASP relaxed 21 defect structures with PBEsol, and then, with r²SCAN, the best at each charge that the defect held. A relaxation stops, often at its first step in the second functional, once it is predicted to gain under 4 meV more in the first or 8 meV in the second, and that gain is counted. One that runs out of steps may have up to 50 meV left. The size correction (after Kumagai and Oba) uses a static permittivity of 13.2 to 16.3 by axis. Of three sites it is on the one that is lowest at a charge of −1, by 0.06 and 0.64 eV in PBEsol. Its other charges were started only there, and on another site its levels may differ. Of the four sites that N has, only three were calculated.", "The study in r²SCAN has these doubts. The closed shell at a charge of +1 came out unstable beside a stable open one, from whose structure it wasn't started. So a lower form or spin of it may have been missed, and its energy and levels aren't settled. The hybrid ran only on its structures, so a level beside a charge of +1 isn't settled here either.", "As the Fermi level rises through the gap, the defect's charge seems to go from +3 to +2, then −1. (+3/+2) lies 0.90 eV above the valence-band top and 2.46 eV below the conduction-band bottom. (+2/−1) isn't settled, and came out 1.23 eV above the valence-band top and 2.13 eV below the conduction-band bottom. It takes more than one electron at once (negative U), and there the charge +1 lies 0.28 eV higher and 0 lies 0.46 eV higher.", "Counting from the valence-band top, the study from r²SCAN's energies, in the same gap, has (+3/+2) at 1.04 eV; (+2/−1) at 1.15 eV. Not all of that study's levels are settled.", "At a charge of −1, it has 2 Nb at 2.06 Å and 2 Sr at 2.78 Å, where N had 2 Nb at 2.01 Å and 2 Sr at 2.79 Å. At a charge of +2, with one unpaired electron and 66% of the atoms' spin on one N, one Nb and one C, it has 1 N at 1.33 Å and 2 Nb at 2.05 to 2.20 Å, where N had 2 Nb at 2.01 Å, and lies 0.5 Å off the site, and 2 N atoms have moved 1.2 to 1.4 Å towards the defect's site. At a charge of +3, with two unpaired electrons and 50% of the atoms' spin on one C and one N, it has 1 N at 1.30 Å and 1 Nb at 2.12 Å, where N had 2 Nb at 2.01 Å (of which 1 Nb is now 2.59 Å away), and lies 0.4 Å off the site, and one N atom has moved 1.5 Å towards the defect's site.", "In r²SCAN another spin lay about as low at a charge of +3. The hybrid wasn't run with that spin, so such a charge may be more stable than it seems here.", "HSE06 often makes so wide a gap too narrow, by a few tenths of an eV or, in the widest, by over 2 eV, so levels may lie further from one edge or both than is given, and one just inside the true gap may be missed.", "The remaining notes are on the crystal's structure and ground state.", "Learned potentials relaxed some other structures of this formula and put them higher, and DFT didn't calculate them, so one may still be lower."], "on_the_method": {"known_error": "Only two deep acceptors' levels were checked, which were 0.06 and 0.13 eV deeper than measured."}}, "run_times": {"this_property": ["Our DFT code, r²SCAN single point (24 atoms, 24 k-points): 12 s on 4 vCPUs (AMD EPYC).", "Our DFT code, HSE06 single point with band energies (24 atoms, 24 k-points, bands at 6 k-points): 3.8 min on 16 vCPUs (AMD EPYC).", "Our DFT code, r²SCAN single point with band energies (24 atoms, 50 k-points, bands at 4 k-points): 10 s on 16 vCPUs (AMD EPYC).", "Our DFT code, r²SCAN DFPT Γ-point phonons, permittivity and Born charges with their ground state (24 atoms, 40 k-points, further k-points of its own for the field's response): 2.0 min on 16 vCPUs (AMD EPYC).", "pydefect, finite-size charge corrections, 33 runs: 2 to 5 s each on 4 vCPUs (AMD EPYC), summing to 95 s.", "Its runs, timed or not, include those on the perfect crystal, and the semilocal search for the defect's structures."]}}